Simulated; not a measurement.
{"material": "amorphous SiO₂/largely crystalline HfO₂ with an oxide layer of 75% Li and 25% Sc", "family": "dipole layers between amorphous silica and largely crystalline hafnia", "design": {"dopant": "Li", "codopant": "Sc", "share": 25}, "added_cations_1e14_per_cm2": {"Li": 5.44, "Sc": 1.81}, "method": "Learned potentials made this structure. NEP89 quenched the two films, and PET-MAD relaxed them, and then, with every mass set to 25 u, melted the middle of the stack at 5000 K, held it at 3200 K for 4.5 ps, cooled it to 1400 K in 9 ps and then to 100 K, and relaxed it. r²SCAN at 500 eV (PAW, Γ point, dipole correction) then relaxed it for up to 12 steps, towards 0.12 eV/Å. Atoms tagged 0 stayed where the potentials put them, and those tagged 2 moved as one body. The undoped stacks' and crystalline oxides' values were calculated beforehand in the DFT code, with the same PAW files. A threshold shift is the vacuum step of a blank, which is the same stack with a layer of HfO₂, less this stack's.", "check_against_measurements": "This method missed its check: for six elements, differences between mean shifts were 0.32 V off, where 0.25 was allowed and predicting no change gives 0.44. That supports a large change's direction, and not its size. The other quantities are unchecked. No measured shift was compared for Li. Measured with Sc alone, in other stacks: −0.05 V for a whole film of its oxide, with fixed charge taken out (Adachi et al., ECS Transactions 11(4), 157, 2007).", "limits": "There is no silicon channel, gate metal or fixed charge, and the layer was put at the interface by hand. The potentials have no explicit long-range electrostatics. PET-MAD's energies favour large dipoles more than r²SCAN's do, so it probably exaggerates differences between layers. The slab's free faces can set its gap. The melt's height is fixed by an assumed volume for each oxide, which the added thickness mostly repeats.", "note": "This is one small glass. Its step scatters from glass to glass by 0.6 to 1.2 V, depending on the layer, so only the mean of many is a prediction. A state's shares are as the DFT code divides it among the atoms, and another division would give other shares.", "zero_of_the_shifts": "The blank only adds HfO₂ to HfO₂, which should shift nothing, yet its vacuum step lies 0.26 ± 0.05 V from that of the stack with no layer, for an unknown cause. So the zero of these shifts is unsure by about that much, and those from the blank were mostly more negative than the measured ones.", "threshold_shift_of_all_cells_V": {"mean": -0.676, "standard_error": 0.066, "cells": 127, "mean_from_the_stack_with_no_layer": -0.414}, "r2SCAN": {"vacuum_step_hafnia_less_silica_eV": -1.085, "slab_gap_eV": 4.475, "highest_filled_state_shares": {"Si": 0.01, "O": 0.94, "Hf": 0.03, "Sc": 0.01, "Li": 0.01}, "lowest_empty_state_shares": {"Si": 0.0, "O": 0.4, "Hf": 0.6, "Sc": 0.0, "Li": 0.0}, "threshold_shift_V": -0.516, "largest_force_left_eV_per_angstrom": 0.079, "dopants": {"Li": {"effective_coordination_number": 2.93, "oxygen_bond_angstrom": 1.958, "share_of_its_oxygens_on_Si": 0.77, "share_of_its_oxygens_on_Hf": 0.54}, "Sc": {"effective_coordination_number": 5.08, "oxygen_bond_angstrom": 2.11, "share_of_its_oxygens_on_Si": 0.7, "share_of_its_oxygens_on_Hf": 0.5}}, "Si_O_Si_bridges": 41, "oxygens_on_one_Si": 14, "O_O_bonds": 0}, "structure_from_the_learned_potentials": {"cell_angstrom": [10.5, 10.5, 28.0], "elements": "Si Si Si Si O Si O O O O O O O O Si O Si O O O O Si Si O Si O Si Si O Si O Si O O Si O O Si Si O Si O O O Si O Si O O O O O O O O Si O O O Si O O O O O O Si O O O Si O O O O Hf Hf Hf O O Hf O Hf O Hf O O Hf O O Hf Hf O O Hf Hf O O Hf Hf O O O O Hf O O Hf O Hf O O Hf O O O O O O O Hf O O O O Hf Hf O O O O O Hf Hf O O O O O O O O Hf Hf Sc Li Li Sc O O O Li O Li O Li O Li", "tags": "10110101010010101001100110010000001010010001110011011111001011010101111012222222211112211112212111111122111221212121221211121121221112221212222211111111111111", "positions_angstrom": [[4.406, 1.08, 11.267], [0.029, 0.477, 6.476], [6.047, 5.746, 15.024], [1.454, 0.894, 10.121], [0.359, 4.674, 5.837], [9.081, 1.668, 10.788], [9.82, 3.483, 7.859], [1.044, 10.411, 14.428], [0.684, 6.24, 8.047], [8.522, 1.445, 12.261], [0.181, 1.954, 5.825], [3.672, 9.9, 8.128], [10.056, 7.472, 10.314], [10.15, 7.222, 5.848], [4.428, 3.858, 9.787], [7.643, 7.976, 5.926], [10.329, 6.12, 9.447], [6.54, 6.491, 7.724], [8.519, 3.264, 5.556], [5.023, 10.434, 10.258], [1.055, 8.68, 12.014], [5.299, 6.483, 8.736], [2.772, 0.63, 7.527], [0.349, 2.834, 14.485], [0.135, 6.999, 14.54], [7.267, 3.893, 7.778], [9.726, 9.904, 8.997], [1.922, 3.198, 14.134], [4.418, 3.445, 8.227], [9.18, 8.419, 6.352], [9.658, 9.838, 5.677], [4.358, 3.107, 6.657], [4.987, 6.878, 5.645], [2.139, 1.494, 8.755], [1.953, 4.955, 11.382], [1.559, 10.446, 6.685], [3.467, 8.545, 12.907], [0.732, 6.16, 6.417], [6.57, 6.749, 6.136], [5.306, 7.996, 9.327], [3.713, 6.039, 6.308], [9.44, 8.628, 7.972], [3.912, 6.239, 7.912], [4.86, 2.554, 10.689], [4.265, 9.227, 9.483], [4.638, 4.944, 14.822], [8.556, 4.02, 8.733], [9.779, 0.637, 7.921], [4.898, 0.7, 12.741], [2.51, 6.436, 11.749], [2.232, 6.563, 5.915], [0.242, 1.787, 10.741], [5.346, 5.246, 9.829], [8.856, 8.901, 12.269], [8.471, 2.987, 10.005], [10.077, 8.004, 11.872], [7.074, 5.351, 5.485], [8.817, 5.601, 9.056], [1.866, 4.18, 12.803], [9.993, 3.36, 6.248], [0.569, 5.116, 10.516], [2.714, 0.825, 11.205], [3.708, 4.437, 5.96], [0.715, 9.975, 9.69], [3.584, 1.677, 6.568], [7.45, 4.964, 14.937], [7.146, 3.866, 6.154], [2.966, 4.23, 10.359], [3.022, 8.583, 10.279], [8.694, 0.158, 10.041], [2.519, 8.058, 11.713], [5.812, 2.971, 5.923], [0.718, 2.783, 17.881], [0.644, 6.792, 22.462], [7.648, 6.791, 22.455], [4.147, 0.172, 20.984], [5.896, 2.837, 22.085], [7.647, 0.174, 20.986], [5.896, 4.308, 20.692], [9.399, 6.836, 20.499], [9.396, 2.837, 22.091], [5.801, 0.585, 16.94], [4.245, 9.75, 17.225], [3.707, 2.878, 18.037], [0.609, 9.504, 16.081], [5.898, 6.835, 20.499], [9.397, 4.308, 20.701], [4.033, 4.503, 16.767], [5.88, 8.538, 16.933], [4.215, 5.611, 18.756], [7.535, 9.809, 16.891], [7.647, 5.422, 20.982], [7.643, 3.985, 22.512], [9.411, 5.333, 17.158], [0.647, 5.424, 20.987], [7.602, 4.327, 17.189], [5.809, 3.378, 16.88], [9.684, 8.099, 15.306], [0.177, 3.9, 16.245], [2.219, 1.513, 18.417], [5.724, 7.166, 14.359], [5.98, 5.869, 16.738], [2.393, 1.588, 20.502], [2.396, 9.56, 20.701], [9.351, 1.609, 18.3], [0.52, 0.484, 18.966], [2.292, 0.012, 17.019], [0.645, 0.175, 20.988], [5.898, 1.585, 20.502], [5.93, 7.08, 18.366], [2.393, 6.839, 20.504], [7.607, 2.916, 18.66], [4.147, 5.423, 20.983], [3.098, 6.376, 16.567], [4.148, 6.789, 22.457], [3.899, 9.293, 15.265], [9.396, 9.559, 20.696], [4.147, 3.982, 22.51], [4.133, 0.513, 18.894], [5.897, 9.557, 20.695], [5.739, 1.977, 18.371], [7.672, 0.394, 18.739], [7.516, 5.69, 18.844], [0.646, 1.542, 22.462], [9.523, 0.069, 16.811], [9.585, 6.874, 18.37], [2.396, 2.836, 22.088], [8.025, 8.102, 18.016], [7.645, 9.233, 22.512], [0.643, 9.234, 22.513], [0.739, 8.016, 17.726], [0.811, 5.717, 18.909], [2.407, 6.923, 18.37], [2.395, 8.087, 22.089], [4.147, 9.232, 22.511], [0.647, 3.985, 22.515], [7.321, 9.999, 14.934], [7.647, 1.542, 22.461], [3.996, 8.232, 18.545], [4.146, 1.54, 22.456], [2.397, 4.309, 20.698], [9.396, 1.588, 20.505], [5.897, 8.085, 22.085], [9.396, 8.086, 22.085], [3.578, 7.326, 14.647], [10.109, 1.23, 13.655], [8.449, 8.856, 14.056], [2.994, 0.015, 13.777], [10.122, 6.771, 12.973], [2.88, 1.966, 13.921], [0.056, 5.468, 14.97], [6.637, 0.938, 13.758], [8.966, 2.847, 16.563], [7.792, 10.152, 11.618], [1.57, 7.688, 14.803], [5.819, 8.942, 14.751], [2.292, 3.874, 15.646], [9.019, 4.976, 13.844]]}, "structure_after_r2SCAN": {"cell_angstrom": [10.5, 10.5, 28.0], "elements": "Si Si Si Si O Si O O O O O O O O Si O Si O O O O Si Si O Si O Si Si O Si O Si O O Si O O Si Si O Si O O O Si O Si O O O O O O O O Si O O O Si O O O O O O Si O O O Si O O O O Hf Hf Hf O O Hf O Hf O Hf O O Hf O O Hf Hf O O Hf Hf O O Hf Hf O O O O Hf O O Hf O Hf O O Hf O O O O O O O Hf O O O O Hf Hf O O O O O Hf Hf O O O O O O O O Hf Hf Sc Li Li Sc O O O Li O Li O Li O Li", "tags": "10110101010010101001100110010000001010010001110011011111001011010101111012222222211112211112212111111122111221212121221211121121221112221212222211111111111111", "positions_angstrom": [[4.372, 1.094, 11.266], [0.029, 0.477, 6.476], [5.904, 6.158, 14.819], [1.42, 0.916, 10.112], [0.359, 4.674, 5.837], [9.038, 1.671, 10.759], [9.82, 3.483, 7.859], [0.77, 10.653, 14.236], [0.684, 6.24, 8.047], [8.402, 1.492, 12.206], [0.181, 1.954, 5.825], [3.672, 9.9, 8.128], [10.017, 7.532, 10.246], [10.15, 7.222, 5.848], [4.407, 3.886, 9.778], [7.643, 7.976, 5.926], [10.309, 6.155, 9.428], [6.54, 6.491, 7.724], [8.519, 3.264, 5.556], [4.972, 10.418, 10.28], [0.96, 8.78, 11.935], [5.299, 6.483, 8.736], [2.772, 0.63, 7.527], [0.24, 3.008, 14.426], [0.043, 7.255, 14.448], [7.267, 3.893, 7.778], [9.726, 9.904, 8.997], [1.822, 3.316, 14.092], [4.418, 3.445, 8.227], [9.18, 8.419, 6.352], [9.658, 9.838, 5.677], [4.358, 3.107, 6.657], [4.987, 6.878, 5.645], [2.139, 1.494, 8.755], [1.923, 5.026, 11.346], [1.559, 10.446, 6.685], [3.387, 8.71, 12.757], [0.732, 6.16, 6.417], [6.57, 6.749, 6.136], [5.292, 7.994, 9.338], [3.713, 6.039, 6.308], [9.44, 8.628, 7.972], [3.912, 6.239, 7.912], [4.8, 2.565, 10.672], [4.234, 9.212, 9.478], [4.435, 5.446, 14.62], [8.556, 4.02, 8.733], [9.779, 0.637, 7.921], [4.88, 0.744, 12.732], [2.417, 6.518, 11.753], [2.232, 6.563, 5.915], [0.198, 1.792, 10.734], [5.363, 5.246, 9.825], [8.712, 8.981, 12.123], [8.443, 2.997, 9.994], [9.972, 8.118, 11.783], [7.074, 5.351, 5.485], [8.817, 5.601, 9.056], [1.808, 4.228, 12.727], [9.993, 3.36, 6.248], [0.534, 5.16, 10.496], [2.666, 0.842, 11.22], [3.708, 4.437, 5.96], [0.708, 9.996, 9.673], [3.584, 1.677, 6.568], [7.273, 5.32, 14.713], [7.146, 3.866, 6.154], [2.956, 4.325, 10.323], [2.938, 8.565, 10.175], [8.666, 0.174, 10.005], [2.418, 8.134, 11.632], [5.812, 2.971, 5.923], [0.505, 3.116, 17.764], [0.424, 7.121, 22.229], [7.427, 7.12, 22.222], [3.927, 0.502, 20.751], [5.676, 3.166, 21.852], [7.426, 0.504, 20.753], [5.676, 4.637, 20.459], [9.178, 7.165, 20.266], [9.175, 3.166, 21.858], [5.594, 0.915, 16.682], [4.039, 10.077, 16.985], [3.542, 3.208, 17.884], [0.381, 9.818, 15.943], [5.677, 7.164, 20.266], [9.177, 4.637, 20.468], [3.868, 4.826, 16.61], [5.66, 8.868, 16.767], [4.006, 5.926, 18.536], [7.288, 10.118, 16.628], [7.427, 5.752, 20.748], [7.422, 4.314, 22.279], [9.195, 5.648, 16.919], [0.427, 5.754, 20.754], [7.405, 4.644, 16.974], [5.612, 3.699, 16.634], [9.519, 8.298, 15.196], [0.009, 4.174, 16.114], [2.021, 1.837, 18.196], [5.66, 7.603, 14.188], [5.812, 6.21, 16.532], [2.173, 1.917, 20.269], [2.175, 9.89, 20.468], [9.128, 1.907, 18.086], [0.316, 0.789, 18.729], [2.068, 0.344, 16.787], [0.424, 0.504, 20.754], [5.678, 1.914, 20.268], [5.746, 7.423, 18.155], [2.172, 7.168, 20.27], [7.388, 3.242, 18.44], [3.926, 5.752, 20.75], [2.858, 6.65, 16.372], [3.928, 7.119, 22.224], [3.681, 9.565, 15.071], [9.175, 9.888, 20.462], [3.927, 4.311, 22.277], [3.925, 0.833, 18.66], [5.677, 9.886, 20.462], [5.535, 2.289, 18.136], [7.444, 0.718, 18.508], [7.323, 6.014, 18.622], [0.426, 1.871, 22.229], [9.294, 0.384, 16.592], [9.361, 7.187, 18.13], [2.176, 3.166, 21.854], [7.802, 8.422, 17.807], [7.425, 9.562, 22.279], [0.423, 9.564, 22.28], [0.532, 8.35, 17.547], [0.584, 6.036, 18.674], [2.188, 7.254, 18.155], [2.175, 8.416, 21.856], [3.927, 9.561, 22.278], [0.426, 4.314, 22.282], [7.181, 10.26, 14.681], [7.426, 1.871, 22.228], [3.749, 8.564, 18.309], [3.925, 1.869, 22.223], [2.176, 4.638, 20.465], [9.176, 1.917, 20.272], [5.676, 8.414, 21.852], [9.175, 8.415, 21.852], [3.464, 7.546, 14.524], [9.896, 1.425, 13.657], [8.177, 8.902, 13.913], [2.694, 0.15, 13.61], [9.983, 6.923, 12.905], [2.791, 2.08, 13.913], [0.058, 5.725, 14.864], [6.792, 1.24, 13.484], [8.775, 3.156, 16.362], [7.589, 10.177, 11.48], [1.439, 8.021, 14.634], [5.489, 9.532, 14.075], [2.186, 4.071, 15.546], [8.863, 5.383, 13.678]]}, "run_times": ["melt and quench of 2 cells with the learned potential PET-MAD, 64 runs (158 atoms): 2,094 to 6,253 s each on 4 vCPUs (AMD EPYC, Intel Xeon).", "r²SCAN relaxation, 127 runs (158 atoms): 86 to 1,004 s each on 16 vCPUs (AMD EPYC, Intel Xeon).", "HSE06 single point, 4 runs (158 atoms): 359 to 595 s each on 16 vCPUs (AMD EPYC, Intel Xeon)."]}